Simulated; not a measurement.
{"formula": "La3AgIn", "space_group": "Cmcm", "property": "orbital make-up of the electronic states", "method": {"name": "r²SCAN, with Löwdin's projections of the states", "program": "our DFT code", "known_error": "In our tests on 61 crystals, our DFT code and VASP agreed within 0.05 eV on a centre and 1 point on a share nine times in ten, but another choice of orbitals often changes a share by 10 to 60% of itself, and typically moves a centre by 0.1 eV, or by 0.3 for an early metal's d and 0.7 for a metal's p."}, "notes": ["Our DFT code projects the states on free atoms' orbitals, made orthogonal by Löwdin's method, and our own script averages over energy, so counts and shares are approximate.", "The remaining notes are on the crystal's structure and ground state.", "r²SCAN can give a metal moments that are too large, or that the real one lacks, and can choose the wrong order."], "caution": "The crystal's structure or ground state is in some doubt; see the notes after the results.", "structure": {"cell": {"a": 5.629, "b": 20.113, "c": 5.579}, "sites": [["La", "4c", 0, 0.0616, 0.25], ["La", "4c", 0, 0.2494, 0.25], ["La", "4c", 0, 0.4345, 0.25], ["Ag", "4c", 0, 0.6488, 0.25], ["In", "4c", 0, 0.8466, 0.25]], "relaxed_in": "r²SCAN", "starting_structure": "a calculated one from the Alexandria database"}, "values": {"filled_shells": null, "shares_at_the_fermi_level_percent": null}, "ground_state": {"method": "r²SCAN", "program": "our DFT code", "energy_above_hull_meV_per_atom": 44, "magnetic_order": "ferrimagnetic", "kind_of_order_is_decided_in_this_method": false}, "notes_on_the_results": {"notes": ["A run for this analysis departs from the ground state's: a moment differs by 0.17 μB. So one of the two isn't converged, or they are in different states. For that reason its figures, which follow, don't count as the crystal's values. Filled states per atom, of the shells that this analysis covers, with their centre, and in brackets their mean energies around the 10% and the 90% mark: La 5d, 2.2 electrons at −1.27 eV (−4.16 to −0.18); La 4f, 0.1 electrons at −0.91 eV (−3.76 to −0.11); Ag 4d, 9.8 electrons at −4.81 eV (−4.91 to −4.63); In 5s, 1.2 electrons at −5.43 eV (−5.86 to −3.77); In 5p, 2.1 electrons at −1.37 eV (−2.91 to −0.44). Energies are from the Fermi level, and states are counted down to −12 eV, or −17 for La 5d, In 5s and In 5p. A shell may have gaps between its marks, and a little weight in a distant band can pull either one far out. The d shell of La is wide enough to take in part of its neighbours' states, so its count can be too high. The f shell of La is empty in the free atom, so what is counted in it is mixed in from other states, and depends much on the projection.", "A run for this analysis departs from the ground state's: a moment differs by 0.17 μB. So one of the two isn't converged, or they are in different states. For that reason its figures, which follow, don't count as the crystal's values. States at the Fermi level, per eV and per atom of each element: La 5d 0.921, La 4f 0.091, Ag 4d 0.054, In 5s 0.018 and In 5p 0.372. So the states there are 70% La 5d, 7% La 4f, 1% Ag 4d, 9% In 5p and 11% in other orbitals. The d shell of La is wide enough to take in part of its neighbours' states, so its share can be too high. The f shell of La is empty in the free atom, so its share depends much on the projection. All the states, of both spins, per eV and atom: 0.784 at the Fermi level. Below it they average 1.036 over 0.3 eV and 0.928 over 1.5 eV, and above it 1.026 and 1.363. Within 1.5 eV of the Fermi level, and averaged over about 0.1 eV, that density is highest (2.90) at the upper end of that range. It is lowest (0.73) at −0.45 eV.", "The remaining notes are on the crystal's structure and ground state.", "The magnetic order is undecided, since the lowest states are too close to rank with confidence.", "In its magnetic order, a distortion shifts atoms by up to 0.03 Å, which is averaged out in the structure that is given."]}, "run_times": {"this_property": ["Our DFT code, r²SCAN single point with density of states (20 atoms, 196 k-points, 1,008-point k-mesh for the density of states, spin-polarised): 17 min on 16 vCPUs (AMD EPYC).", "Our DFT code, r²SCAN single point with density of states, 2 runs (20 atoms, 600 k-points, 1,008-point k-mesh for the density of states, spin-polarised): 28 to 40 min each on 32 vCPUs (AMD EPYC).", "Together these used 41 vCPU-hours."]}}